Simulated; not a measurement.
{"formula": "RhZn3", "space_group": "I4/mmm", "property": "electric field gradients and quadrupole couplings", "method": {"name": "r²SCAN", "program": "dft", "known_error": "In our tests on 74 crystals, 83 quadrupole couplings of various elements lay typically 10% from the measured ones, and within 25% four times in five, though small ones can be far off."}, "notes": ["The gradients are for atoms at rest. Vzz is the tensor's principal value of largest size. A coupling is the size of eQVzz/h, for the isotope's tabulated quadrupole moment Q (Stone, IAEA, INDC(NDS)-0833, 2021). A site's number counts its element's sites in the structure's order."], "caution": "Some of these results are doubtful; see the notes after them.", "values": {"sites": {"Rh": {"Vzz_1e21_V_per_m2": -0.9, "asymmetry": 0.0}, "Zn1": {"Vzz_1e21_V_per_m2": 5.85, "asymmetry": 0.07, "Vzz_axis": "at right angles to c", "isotope": "67Zn", "quadrupole_coupling_size_MHz": 17.2, "highest_NQR_line_MHz": 5.17}, "Zn2": {"Vzz_1e21_V_per_m2": -3.37, "asymmetry": 0.0, "Vzz_axis": "along c", "isotope": "67Zn", "quadrupole_coupling_size_MHz": 9.95, "highest_NQR_line_MHz": 2.99}, "Zn3": {"Vzz_1e21_V_per_m2": 5.42, "asymmetry": 0.0, "Vzz_axis": "along c", "isotope": "67Zn", "quadrupole_coupling_size_MHz": 16.0, "highest_NQR_line_MHz": 4.8}}}, "structure": {"cell": {"a": 3.735, "c": 15.408}, "sites": [["Rh", "4e", 0, 0, 0.121], ["Zn", "4c", 0, 0.5, 0], ["Zn", "4d", 0, 0.5, 0.25], ["Zn", "4e", 0, 0, 0.3727]], "relaxed_in": "r²SCAN", "starting_structure": "a calculated one from the Alexandria database"}, "ground_state": {"method": "r²SCAN", "program": "dft", "energy_above_hull_meV_per_atom": 0, "magnetic_order": "none"}, "notes_on_the_results": {"notes": ["At Rh, a coarser mesh of k-points may change the gradient by up to a quarter, or by 0.04 × 10²¹ V/m² where it is small."]}, "run_times": {"this_property": ["r²SCAN single point with electric field gradients (8 atoms, 3,888 k-points): 20 s on 16 vCPUs (AMD EPYC).", "r²SCAN single point with electric field gradients (8 atoms, 1,728 k-points): 31 s on 4 vCPUs (AMD EPYC).", "Together these used 7.4 vCPU-minutes."]}}